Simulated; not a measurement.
{"step": "Si3H8* + Cl* → SiH3SiH2SiH2* + HCl*", "covered_by": "Cl*, 14 in the cell, or 9.1 a nm²", "face": "NbSi₂(10-12)", "about": "Part of a network of reactions for the thermal atomic layer deposition of NbSi2 on itself. The slab was cut from the crystal at rev-vdW-DF2's lattice (a = 4.810, c = 6.607 Å), and is 7.6 Å thick, with its lowest 52% of atoms held and Si outermost. In rev-vdW-DF2 it had the lowest surface energy, by only 1 to 3%, of 24 endings of 6 low-index faces that aren't polar, each in its smallest cell, at chemical potentials midway between those of the film's equilibria with its two neighbouring solids. In rev-vdW-DF2's tests of this slab with Cl, CO and an adatom, a finer k-mesh than the energies' moved an energy of adsorption by up to 0.006 eV (0.5%), a wider cell (where the site was the same) by 0.01 eV (1.0%), and more held layers by 0.03 eV (2.5%), where the percentages are of those energies' mean size.", "method": "Plane-wave PAW DFT in our DFT code. rev-vdW-DF2 made the structures and vibrations, from starts that learned potentials proposed, and r²SCAN+rVV10, optB88-vdW and RPBE are single points on those structures. optB88-vdW is close kin to rev-vdW-DF2, so their agreement shows little. RPBE has no dispersion, so it binds large fragments too weakly, to the slab and to each other. A star marks what is adsorbed. Energies are electronic, with no zero-point energy unless they say so. PET-MAD ran with D3 dispersion. The slab is Nb27Si60, with its lowest 45 atoms held, in a cell of 1.53 nm² by 27.5 Å, with a dipole correction. Its k-mesh is 2×2 shifted for structures and 3×3 shifted for energies, which are extrapolated from a Gaussian smearing of 0.2 eV. Each energy had a search for lower electronic states. rev-vdW-DF2's also tested for a magnet, and the other methods have spin only where it found one. In a bond or a structure the slab's atoms are marked (s) and the layer's (l), and z is from the slab's highest atom under the layer alone. Atoms count as bonded within 1.22 times the sum of their covalent radii plus 0.1 Å, and hollows of different stacking aren't told apart. Wavenumbers are with the slab held still, so by the reduced mass the stretch of a bond to one of its atoms is too low, by up to about half where that atom is much the lighter. The layer is held still too, so the stretch of a heavy atom's bond to one of its light atoms can be several times too low. The layer's copies are spectators, and whatever the equation names is added to them. Every structure has that same count, which stay whole on the slab but are arranged anew, and its energy is taken against the layer alone, as its own search arranged it, which needn't be the lowest way. What is added can squeeze the spectators into the rest of a small cell, which can cost more than on a wide face at this coverage. Only a metal atom that is added, bare or in a complex, may bond to spectators, and not if one of its ligands is their like. Any other bond to one counts as another species, and so as another step. Whether such a layer would form, or last at a process's temperature, isn't tested here. Each reactant and product is at its lowest found, in a cell of its own with the whole layer. But Si3H8* was sought by landing the free molecule, so a lower form may lie behind a barrier. A path may pass through such a form, and the values still count from the given one.", "the_layer_alone_in_rev-vdW-DF2": {"copies_by_their_bonds": {"Cl to 1 Nb and 1 Si": 9, "Cl to 1 Si": 4, "Cl to 2 Nb": 1}, "it_rebuilds_the_face": "It moves atoms of the slab by up to about 1.6 Å."}, "search": "The learned potential PET-MAD began 18 scans and 40 guesses with the bonds half made, tried tops in 64 further arrangements of the spectators, and refined the lowest. A further search put DFT's top on the clean face among the spectators. DFT tried only the lowest few paths, and a lower one may exist. Moves between sites, of the spectators too, are taken to be faster than the step.", "known_errors": ["Against 15 barriers of small molecules on Ru, Rh, Ir and NiAl, derived from measurements (three are those of functionals that match molecular beams, one of them RPBE), the mean absolute error was 0.41 eV (46% of the mean size) in rev-vdW-DF2, 0.50 (55%) in r²SCAN+rVV10, 0.35 (39%) in optB88-vdW and 0.16 (18%) in RPBE. On average rev-vdW-DF2 put the 7 from the gas 0.56 eV (77%) too low, the 5 splittings on the surface 0.29 eV (31%) too low and the 3 recombinations 0.28 eV (22%) too high. In rev-vdW-DF2, 29 differences between them of over 0.2 eV (0.87 on average) were 58% off, and 86% had the right sign. So rev-vdW-DF2 missed our pass mark (0.2 eV and 25%, with differences under 50% off and 85% right in sign). RPBE met it. Trends between faces are barely tested. No measured case had a halogen, a precursor or a large ligand, or was on Mo or a silicide.", "That check is of clean faces. Among spectators only two values were checked, water's binding among O on Ru and CO's barrier to burning among O on Rh (with 0.44 of a layer, against the measured 0.5), and the mean absolute error was 0.18 eV (20% of the mean size) in rev-vdW-DF2, 0.33 (37%) in r²SCAN+rVV10, 0.18 (21%) in optB88-vdW and 0.27 (30%) in RPBE. These are too few for a pass.", "A lower arrangement may exist. A fragment that is no step's reactant has seldom had such a start.", "Of 161 random states and tops on covered faces, a search twice as long from another seed found one lower by over 0.1 eV for 29 (18%), by 1.12 eV at most, and only a higher one for 25. It found one for 1 of the 2 that had none.", "In 14 random cases with no spin in the narrower cells, VASP's r²SCAN+rVV10 gave the saddles' heights over their two ends within 0.008 eV of this program's on average (1.0% of their mean size), and 0.04 eV at worst."], "outcome": "The top is a saddle that was converged on DFT's forces, with a negative curvature along its mode. DFT relaxations from its two sides gave the structures before and after it. Those could stop at 0.05 eV/Å, so either may be a shelf and no true minimum.", "top_above_the_reactants_eV": {"covered": {"rev-vdW-DF2": 2.36, "r²SCAN+rVV10": 2.68, "optB88-vdW": 2.64, "RPBE": 3.34, "range": "0.98 eV, 36% of their mean size (0.32 eV without RPBE)"}, "clean": {"r²SCAN+rVV10": 2.16, "optB88-vdW": 1.73}}, "top_above_the_products_eV": {"covered": {"rev-vdW-DF2": 1.96, "r²SCAN+rVV10": 2.13, "optB88-vdW": 2.01, "RPBE": 2.82, "range": "0.86 eV, 39% of their mean size (0.17 eV without RPBE)"}, "clean": {"r²SCAN+rVV10": 1.19, "optB88-vdW": 1.02, "RPBE": 1.26}}, "reaction_energy_eV": {"covered": {"rev-vdW-DF2": 0.4, "r²SCAN+rVV10": 0.56, "optB88-vdW": 0.63, "RPBE": 0.53, "range": "0.23 eV, 43% of their mean size (0.23 eV without RPBE)", "signs": "agree"}, "clean": {"rev-vdW-DF2": 0.89, "r²SCAN+rVV10": 0.97, "optB88-vdW": 0.71, "RPBE": 0.57}}, "rise_of_the_top_from_the_clean_face_eV": {"r²SCAN+rVV10": 1.91, "optB88-vdW": 1.56, "RPBE": 2.24, "signs": "agree"}, "rates": {"about": "By transition-state theory, at kT/h over the highest in free energy of the top and the two sides, with no tunnelling, diffusion or count of equivalent paths. Where two fragments meet, a constant is per site, and is to be multiplied by both coverages. The adsorbate's atoms vibrate harmonically on a rigid slab, with imaginary modes and those under 50 cm⁻¹ raised to that, which understates the entropy of what is loosely bound. They leave out the layer's own vibrations and the entropy of its arrangements.", "°C": [200, 300, 400], "forward": {"rev-vdW-DF2_zero_point_change_to_the_top_eV": -0.09, "rev-vdW-DF2_prefactor_over_the_top_at_300_°C_per_s": "2.5e+11", "log10_rate_constant_per_s": {"rev-vdW-DF2": [-12.8, -8.5, -5.6], "r²SCAN+rVV10": [-16.2, -11.4, -8.0], "optB88-vdW": [-15.8, -11.0, -7.7], "RPBE": [-23.2, -17.2, -12.9], "range": [10.4, 8.7, 7.3], "range_without_RPBE": [3.4, 2.9, 2.4]}}, "backward": {"rev-vdW-DF2_zero_point_change_to_the_top_eV": -0.07, "rev-vdW-DF2_prefactor_over_the_top_at_300_°C_per_s": "4.0e+10", "log10_rate_constant_per_s": {"rev-vdW-DF2": [-9.5, -6.0, -3.6], "r²SCAN+rVV10": [-11.3, -7.5, -4.8], "optB88-vdW": [-10.1, -6.5, -4.0], "RPBE": [-18.6, -13.6, -10.0], "range": [9.1, 7.6, 6.4], "range_without_RPBE": [1.8, 1.5, 1.2]}}}, "in_rev-vdW-DF2": {"apart": {"Si3H8*": "it lies clear of the slab", "Cl*": "Cl to 1 Si", "HCl*": "it lies clear of the slab", "SiH3SiH2SiH2*": "Si to 1 Si"}, "along_the_path": {"before": {"eV_against_the_top_on_the_structures_mesh": -0.98, "parting_Si8–H10_Å": 1.51, "forming_H10–Cl12_Å": 3.02, "bonded": "Cl to 1 Nb and 1 Si"}, "top": {"eV_against_the_top_on_the_structures_mesh": 0.0, "parting_Si8–H10_Å": 1.9, "forming_H10–Cl12_Å": 1.55, "bonded": "Si to 1 Si; Cl to 1 Nb"}, "after": {"eV_against_the_top_on_the_structures_mesh": -0.46, "parting_Si8–H10_Å": 3.93, "forming_H10–Cl12_Å": 1.4, "bonded": "Si to 1 Si; Cl to 1 Nb"}}, "at_the_top": {"bonds_to_the_slab_Å": {"Si8–Si(s)": [2.55], "Cl12–Nb(s)": [2.59]}, "own_bonds_Å": {"Si1–H2": 1.49, "Si1–H3": 1.49, "Si1–H4": 1.49, "Si1–Si5": 2.35, "Si5–H6": 1.49, "Si5–H7": 1.5, "Si5–Si8": 2.36, "Si8–H9": 1.5, "Si8–H10": 1.9, "Si8–H11": 1.5, "H10–Cl12": 1.55}, "bader_charge_e": -0.17, "bader_charges_e": {"Si1": 2.01, "Si5": 1.31, "Si8": 1.24, "Cl12": -0.42}, "work_function_eV": {"the_layer_alone": 5.21, "with_it": 5.1}, "wavenumbers_cm-1": "654i 36 51 77 81 137 140 171 185 198 224 258 339 377 401 457 486 507 593 639 674 688 746 848 861 890 912 919 921 2102 2111 2138 2150 2152 2162 2171", "to_the_nearest_spectators_Å": ["Cl12–Cl(l) 2.99", "Cl12–Cl(l) 3.06", "Cl12–Cl(l) 3.16"], "structure_Å": "Si1 0.00 0.00 4.26; H2 0.17 0.17 5.73; H3 -1.40 -0.45 3.97; H4 0.25 1.31 3.59; Si5 1.56 -1.60 3.52; H6 2.84 -0.93 3.10; H7 1.89 -2.52 4.66; Si8 0.79 -3.08 1.86; H9 -0.24 -3.97 2.49; H10 -0.66 -2.15 1.06; H11 1.90 -3.98 1.42; Cl12 -2.15 -1.75 0.87; Si(s) 0.38 -2.68 -0.62; Nb(s) -1.99 -1.98 -1.71; Cl(l) -2.28 -4.73 0.79; Cl(l) -1.46 1.23 1.08; Cl(l) -5.10 -2.88 1.03"}}, "notes": ["Si3H8* is bound differently on the clean face (Si to 2 Nb and 1 Si (×2); H to 1 Nb (×4); Si to 1 Si), so the two faces' values are of unlike states."], "doubts": ["Some of these results are doubtful; see the notes after them."], "notes_on_the_results": {"doubts": ["Si3H8*, with the layer, moves an atom of the slab by about 1.56 Å, so it doesn't simply lie on the face as that was cut.", "In rev-vdW-DF2 2 of 6 starts of Si3H8* didn't stay as they were. The lowest of those became SiH3SiH2SiH2* + H*, 0.93 eV above the given state, which may be short-lived.", "On PET-MAD 25 of 112 starts of Si3H8* broke up, so it may split where it reaches the slab, as most of those starts put it in a ready hole in the layer. Its state is only the lowest that stayed whole.", "In rev-vdW-DF2 2 of 5 starts of Si3H8* on the clean face didn't stay as they were. The lowest of those became SiH3SiH2* + SiH2* + H*, 0.49 eV below the given state, which may be short-lived.", "On PET-MAD 33 of 112 starts of Si3H8* on the clean face broke up, so it may split as it lands. Its state is only the lowest that stayed whole.", "Cl*, with the layer, moves an atom of the slab by about 2.04 Å, so it doesn't simply lie on the face as that was cut.", "HCl*, with the layer, moves an atom of the slab by about 1.35 Å, so it doesn't simply lie on the face as that was cut.", "SiH3SiH2SiH2*, with the layer, moves an atom of the slab by about 1.67 Å, so it doesn't simply lie on the face as that was cut.", "In rev-vdW-DF2 2 of 6 starts of SiH3SiH2SiH2* on the clean face didn't stay as they were. The lowest of those became SiH2SiH2* + SiH3*, 0.62 eV below the given state, which may be short-lived.", "The top, with the layer, moves an atom of the slab by about 1.59 Å, so it doesn't simply lie on the face as that was cut."]}, "run_times": ["a search for a fragment's layers with the learned potential PET-MAD (107 atoms): 3,596 s on 16 vCPUs (AMD EPYC).", "anneals by molecular dynamics, and relaxations with a learned potential, and not DFT (101 atoms): 86 s on one shared H100.", "relaxations with a learned potential, and not DFT (101 atoms): 1 s on one shared H100.", "rev-vdW-DF2 relaxation of a slab in our DFT code, 5 runs (101 atoms): 80 to 223 s each on 16 vCPUs (AMD EPYC, Intel Xeon).", "rev-vdW-DF2 single point on a slab in our DFT code, with a search for lower electronic states, 4 runs (101 to 113 atoms): 29 to 909 s each on 16 vCPUs (AMD EPYC, Intel Xeon).", "a search for a fragment's poses with the learned potential PET-MAD (98 atoms): 1,390 s on 16 vCPUs (AMD EPYC).", "a search for a step's saddles with the learned potential PET-MAD, 3 runs (99 to 113 atoms): 1,460 to 3,108 s each on 16 vCPUs (AMD EPYC).", "a search for a fragment's poses among spectators with the learned potential PET-MAD (112 atoms): 2,535 s on 16 vCPUs (Intel Xeon).", "rev-vdW-DF2 search for a saddle and its ends in our DFT code, with the learned potential PET-MAD choosing the steps, 2 runs (113 atoms): 1,356 to 2,496 s each on 16 vCPUs (Intel Xeon).", "r²SCAN+rVV10 single point on a slab in our DFT code, with a search for lower electronic states, 2 runs (101 to 113 atoms): 157 to 570 s each on 16 vCPUs (AMD EPYC, Intel Xeon).", "optB88-vdW single point on a slab in our DFT code, with a search for lower electronic states, 2 runs (101 to 113 atoms): 55 to 201 s each on 16 vCPUs (AMD EPYC, Intel Xeon).", "RPBE single point on a slab in our DFT code, with a search for lower electronic states, 2 runs (101 to 113 atoms): 46 to 102 s each on 16 vCPUs (AMD EPYC, Intel Xeon).", "rev-vdW-DF2 force constants of an adsorbate by finite differences in our DFT code, 2 runs (113 atoms): 617 to 843 s each on 16 vCPUs (AMD EPYC, Intel Xeon)."]}